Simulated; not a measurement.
{"formula": "BaHfSi3O9", "space_group": "P-6c2", "property": "point defect", "of": {"defect": "interstitial H"}, "method": {"name": "HSE06 supercell at one k-point, with the atoms held where r²SCAN left them after a search in PBEsol, and corrected for its size", "program": "VASP 6.6.1, with our DFT code for the band gap and the permittivities, and pydefect 0.10.1 for the correction", "known_error": "Hydrogen's levels were 0.09 eV from measured ones on average in eight semiconductors, though in wide gaps it came out deep where a shallow state is also seen."}, "notes": ["Charges from +1 to −1 were calculated, in a supercell of 84 atoms whose images lie 10.0 Å apart. There, at one mean-value k-point, away from Γ, VASP relaxed twelve defect structures with PBEsol, and then, with r²SCAN, the best at each charge that the defect held. A relaxation stops, often at its first step in the second functional, once it is predicted to gain under 4 meV more in the first or 8 meV in the second, and that gain is counted. One that runs out of steps may have up to 50 meV left. The size correction (after Kumagai and Oba) uses a static permittivity of 8.5 to 8.9 by axis.", "VASP then ran HSE06 on three of the defect's structures and on the perfect cell, with the atoms held. Those are the states that were stable in r²SCAN or might become so, and the hybrid hasn't tested any other charge. The valence-band top is the perfect cell's highest level, moved by r²SCAN's step from its k-point to the true top, and the gap of 6.5 eV is HSE06's by our DFT code. These values leave out spin–orbit coupling, which hardly changes the ground state's gap.", "Only its likeliest places were calculated, so a lower one may have been missed. Only the nearest neighbours are listed, so longer bonds may be left out.", "The remaining notes are on the crystal's structure and ground state.", "The gap in r²SCAN is typically 20 to 30% too narrow, by our tests."], "caution": "Some of these results are doubtful; see the notes after them.", "values": {"host_band_gap_eV": 6.48, "stable_charges": [1, -1], "transition_levels": [{"charges": "+1/-1", "above_valence_band_eV": 4.24, "below_conduction_band_eV": 2.23}]}, "structure": {"cell": {"a": 6.772, "c": 10.021}, "sites": [["Ba", "2a", 0, 0, 0], ["Hf", "2c", "1/3", "2/3", 0], ["Si", "6k", 0.4443, 0.0529, 0.25], ["O", "6k", 0.4202, 0.2827, 0.25], ["O", "12l", 0.0869, 0.4081, 0.1165]], "relaxed_in": "r²SCAN", "starting_structure": "a calculated one from the Materials Project"}, "ground_state": {"method": "r²SCAN", "program": "our DFT code", "energy_above_hull_meV_per_atom": 0, "magnetic_order": "none"}, "notes_on_the_results": {"notes": ["As the Fermi level rises through the gap, the defect's charge goes from +1 to −1. (+1/−1) lies 4.24 eV above the valence-band top and 2.23 eV below the conduction-band bottom. It takes more than one electron at once (negative U), and there the charge 0 lies 1.08 eV higher.", "Counting from the valence-band top, the study from r²SCAN's energies, in the same gap, has (+1/−1) at 4.17 eV.", "At a charge of +1, it has 1 O at 1.03 Å. At a charge of −1, it has 2 Ba at 2.37 Å, 3 O at 2.59 Å and 3 Si at 2.83 Å.", "HSE06 often makes so wide a gap too narrow, by a few tenths of an eV or, in the widest, by over 2 eV, so levels may lie further from one edge or both than is given, and one just inside the true gap may be missed."]}, "run_times": {"this_property": ["Our DFT code, r²SCAN single point (28 atoms, 48 k-points): 12 s on 4 vCPUs (AMD EPYC 9R45).", "Our DFT code, HSE06 single point with band energies (28 atoms, 18 k-points, bands at 1 k-point): 69 s on 16 vCPUs (AMD EPYC).", "Our DFT code, r²SCAN single point with band energies (28 atoms, 75 k-points, bands at 4 k-points): 25 s on 4 vCPUs (AMD EPYC).", "Our DFT code, r²SCAN DFPT Γ-point phonons, permittivity and Born charges with their ground state (28 atoms, 48 k-points, further k-points of its own for the field's response): 93 s on 16 vCPUs (AMD EPYC).", "pydefect, finite-size charge corrections, 14 runs: 2 to 3 s each on 4 vCPUs (AMD EPYC), summing to 35 s.", "Its runs, timed or not, include those on the perfect crystal, and the semilocal search for the defect's structures."]}}